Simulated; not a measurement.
{"formula": "BaAgSeF", "space_group": "P4/nmm", "property": "phonon spectrum", "method": {"name": "harmonic phonons by finite displacements in r²SCAN", "program": "The DFT code for the forces and phonopy 4.13 for the interpolation, with our own scripts for the force constants and sums", "known_error": "In our tests of r²SCAN on insulators without moments, the highest optical frequency at Γ, without any longitudinal shift, was typically 1.3% from the measured one (91 crystals) and the entropy at 298 K 1.2% (62), with nine in ten within about 6 and 4%, but one soft polar mode was 30% too low."}, "notes": ["The force constants are from frozen waves at 8 distinct wavevectors, on a superlattice that is at least 12 Å across.", "The LO–TO splitting is from Born charges and ε∞ found by perturbation theory with r²SCAN.", "The optical frequencies at Γ are without the shift of the longitudinal modes.", "The sums over the modes are given whether or not the crystal survives to each temperature, and leave out anharmonicity and thermal expansion.", "An instability between the calculated wavevectors could be missed, as could a weak one to a uniform strain.", "The Debye temperature is that of a Debye spectrum with the same mean frequency, and can lie far from the usual one, which rests on the sound waves.", "The dispersion's lines are in the reciprocal axes of the conventional cell, and run from Γ up to the wave that doubles the primitive cell. A point with * is interpolated, which is least sure for the lowest branches, and can make a real mode imaginary. At ζ = 0 the longitudinal modes have their shift for that direction.", "The remaining notes are on the crystal's structure and ground state.", "r²SCAN puts Cu's and Ag's filled d levels too high, so such a compound's gap is typically 0.6 to 1.1 eV too narrow, and can close."], "structure": {"origin_choice": 2, "cell": {"a": 4.354, "c": 9.489}, "sites": [["Ag", "2a", 0.75, 0.25, 0], ["Ba", "2c", 0.25, 0.25, 0.3411], ["Se", "2c", 0.25, 0.25, 0.8185], ["F", "2b", 0.75, 0.25, 0.5]], "relaxed_in": "r²SCAN", "starting_structure": "a calculated one from the Materials Project"}, "values": {"has_imaginary_modes": false, "highest_frequency_cm-1": 338, "optical_frequencies_at_gamma_cm-1": [49, 49, 55, 55, 68, 76, 86, 86, 99, 99, 121, 121, 132, 132, 159, 200, 200, 206, 247, 247, 267], "highest_longitudinal_frequency_at_gamma_cm-1": 337, "frequencies_at_zone_boundary_cm-1": {"Z": [32, 32, 34, 34, 48, 58, 65, 65, 68, 74, 74, 103, 103, 126, 132, 132, 155, 156, 200, 200, 205, 247, 247, 338], "M": [45, 45, 56, 56, 56, 56, 82, 82, 91, 91, 129, 129, 137, 137, 143, 143, 150, 150, 185, 185, 210, 210, 282, 282], "A": [45, 45, 56, 56, 58, 58, 81, 81, 91, 91, 127, 127, 142, 142, 144, 144, 147, 147, 185, 185, 210, 210, 282, 282], "X": [49, 49, 49, 49, 61, 61, 74, 74, 78, 78, 112, 112, 124, 124, 136, 136, 152, 152, 217, 217, 224, 224, 253, 253], "R": [49, 49, 55, 55, 59, 59, 71, 71, 73, 73, 112, 112, 127, 127, 136, 136, 152, 152, 217, 217, 224, 224, 254, 254]}, "dispersion_cm-1": {"(ζ, 0, 0)": {"ζ = 0": [0, 0, 0, 49, 50, 55, 55, 68, 76, 86, 86, 99, 121, 121, 130, 132, 132, 159, 200, 206, 244, 247, 247, 267], "ζ = 1/8*": [17, 21, 34, 52, 52, 55, 57, 68, 71, 85, 96, 100, 119, 122, 131, 133, 136, 156, 202, 206, 244, 246, 246, 264], "ζ = 1/4*": [30, 41, 46, 56, 59, 60, 64, 66, 71, 82, 102, 113, 116, 125, 127, 137, 143, 153, 207, 207, 235, 241, 250, 260], "ζ = 3/8*": [41, 47, 53, 54, 59, 64, 64, 67, 79, 85, 106, 118, 120, 123, 133, 137, 148, 153, 211, 215, 225, 234, 252, 256], "ζ = 1/2": [49, 49, 49, 49, 61, 61, 74, 74, 78, 78, 112, 112, 124, 124, 136, 136, 152, 152, 217, 217, 224, 224, 253, 253]}, "(ζ, ζ, 0)": {"ζ = 0": [0, 0, 0, 49, 50, 55, 55, 68, 76, 86, 86, 99, 121, 121, 130, 132, 132, 159, 200, 206, 244, 247, 247, 267], "ζ = 1/8*": [28, 29, 41, 54, 56, 57, 58, 66, 67, 93, 95, 106, 118, 122, 134, 135, 136, 154, 199, 206, 240, 243, 251, 264], "ζ = 1/4": [40, 48, 51, 57, 59, 60, 62, 71, 82, 99, 109, 119, 121, 126, 138, 141, 142, 149, 194, 208, 220, 230, 264, 270], "ζ = 3/8*": [44, 50, 52, 54, 57, 57, 74, 85, 85, 95, 124, 131, 133, 133, 140, 144, 147, 147, 188, 197, 209, 217, 277, 278], "ζ = 1/2": [45, 45, 56, 56, 56, 56, 82, 82, 91, 91, 129, 129, 137, 137, 143, 143, 150, 150, 185, 185, 210, 210, 282, 282]}, "(0, 0, ζ)": {"ζ = 0": [0, 0, 0, 49, 49, 55, 55, 68, 83, 86, 86, 99, 99, 121, 132, 132, 152, 159, 200, 200, 206, 247, 247, 337], "ζ = 1/8*": [9, 9, 14, 47, 47, 56, 56, 68, 80, 84, 84, 100, 100, 122, 132, 132, 152, 159, 200, 200, 205, 247, 247, 337], "ζ = 1/4*": [18, 18, 27, 43, 43, 60, 60, 68, 74, 80, 80, 101, 101, 124, 132, 132, 153, 158, 200, 200, 205, 247, 247, 338], "ζ = 3/8*": [26, 26, 39, 39, 40, 63, 63, 65, 68, 77, 77, 103, 103, 125, 132, 132, 154, 157, 200, 200, 205, 247, 247, 338], "ζ = 1/2": [32, 32, 34, 34, 48, 58, 65, 65, 68, 74, 74, 103, 103, 126, 132, 132, 155, 156, 200, 200, 205, 247, 247, 338]}}, "density_of_states": {"bin_width_cm-1": 20, "percent_of_modes": [0, 3, 19, 12, 8, 7, 17, 10, 0, 3, 9, 4, 4, 5, 0, 0, 0]}, "mean_frequency_cm-1": 127, "mean_frequency_by_element_cm-1": {"Ag": 66, "Ba": 97, "Se": 122, "F": 223}, "debye_temperature_of_the_mean_frequency_K": 244, "widest_gap_cm-1": 26, "branch_groups": [{"branches": 18, "range_cm-1": [0, 159], "kinetic_energy_percent": {"Ag": 33, "Se": 33, "Ba": 32}}, {"branches": 6, "range_cm-1": [185, 338], "kinetic_energy_percent": {"F": 95}}], "zero_point_energy_meV_per_atom": 23.6, "vibrational_free_energy_meV_per_atom": {"50 K": 22, "100 K": 16, "200 K": -11, "298 K": -49, "600 K": -209, "1000 K": -481}, "vibrational_entropy_J_per_K_mol_atoms": {"50 K": 7.3, "100 K": 17.8, "200 K": 32.4, "298 K": 41.7, "600 K": 58.8, "1000 K": 71.5}, "isochoric_heat_capacity_J_per_K_mol_atoms": {"50 K": 11.3, "100 K": 18.6, "200 K": 22.9, "298 K": 24.0, "600 K": 24.7, "1000 K": 24.9}, "isochoric_specific_heat_at_298_K_J_per_g_K": 0.279, "mean_on_site_force_constant_N_per_m": {"Ag": 33, "Ba": 90, "Se": 75, "F": 58}, "rms_displacement_along_one_axis_at_298_K_Å": {"Ag": 0.153, "Ba": 0.1, "Se": 0.109, "F": 0.114}, "rms_displacement_along_one_axis_at_0_K_Å": {"Ag": 0.053, "Ba": 0.039, "Se": 0.045, "F": 0.066}, "rms_displacement_by_axis_at_298_K_Å": {"Ag": {"c": 0.142, "perpendicular to c": 0.158}, "Ba": {"c": 0.108, "perpendicular to c": 0.095}, "Se": {"c": 0.117, "perpendicular to c": 0.104}, "F": {"c": 0.119, "perpendicular to c": 0.112}}}, "ground_state": {"method": "r²SCAN", "program": "dft", "energy_above_hull_meV_per_atom": 0, "magnetic_order": "none"}, "notes_on_the_results": {"notes": ["The zone's boundary is listed only where a wave doubles the cell. The softest mode there has 81% of its kinetic energy on Ag and 15% on Se, and moves the atoms mostly perpendicular to c. Ag moves furthest."]}, "run_times": {"this_property": ["r²SCAN single point, 9 runs (8 atoms, 128 k-points): 14 to 42 s each on 4 vCPUs, summing to 4.7 min.", "r²SCAN single point, 23 runs: from 15 s (16 atoms, 64 k-points) to 42 s (32 atoms, 32 k-points) on 16 vCPUs (AMD EPYC), summing to 8.9 min.", "r²SCAN DFPT permittivity and Born charges with their ground state (8 atoms, 72 k-points, further k-points of its own for the field's response): 2.1 min on 4 vCPUs (Intel Xeon).", "phonopy, phonon spectrum and thermal properties from given force constants (8 atoms): 2 s on 4 vCPUs (AMD EPYC).", "phonopy, phonon density of states from given force constants (8 atoms): 2 s on 4 vCPUs (AMD EPYC).", "phonopy, phonon dispersion from given force constants (8 atoms): 2 s on 4 vCPUs (AMD EPYC).", "Together these used 2.8 vCPU-hours."]}}